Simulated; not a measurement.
{"formula": "ZnGa2SiAs4", "space_group": "I-42m", "property": "lattice thermal conductivity", "of": {"temperature_K": 300}, "method": {"name": "the phonons' Boltzmann equation with three-phonon, four-phonon and isotope scattering, and wave-like tunnelling between branches, on forces from r²SCAN", "program": "The DFT code, phono3py 4.13 and FourPhonon 1.3, with our own scripts for the force constants", "known_error": "In our test of r²SCAN near 300 K on 44 crystals that are bonded in three dimensions, it lay typically 13% above single crystals' measured values and 50% above polycrystals', and one in ten was off by a factor of 2."}, "notes": ["The crystal is taken as perfectly ordered, and any mixing of its elements on one kind of site, as in a solid solution, would usually lower the conductivity, and greatly if their masses differ widely.", "The conductivity is a mean over directions, for the perfect lattice as it is at 0 K, whether or not that survives to this temperature.", "The force constants were fitted to the forces in 140 randomly displaced supercells, with Born charges found by perturbation theory with r²SCAN.", "The strongest bonds set the cubic forces' share, which says little of a loosely held atom.", "The carriers' medians are weighted by the heat that each mode carries, and that of the free path needn't be the product of the other two. These medians follow whichever modes still carry the heat, so more scattering can raise them.", "Branches are counted from the lowest at each wavevector.", "The phonons' mesh has 1,210 wavevectors, and a listed mode's share of the heat is that of all its equivalent wavevectors together. The modes nearest Γ also stand for the longer waves that the mesh misses, so their shares, and those of the lowest frequencies, depend on the mesh.", "The grains' walls are taken to scatter every phonon.", "Wavevectors q are in the reciprocal axes of the conventional cell.", "The remaining notes are on the crystal's structure and ground state.", "The gap in r²SCAN is typically 20 to 30% too narrow, by our tests."], "structure": {"cell": {"a": 5.637, "c": 11.126}, "sites": [["Zn", "2a", 0, 0, 0], ["Ga", "4d", 0, 0.5, 0.25], ["Si", "2b", 0, 0, 0.5], ["As", "8i", 0.2435, 0.2435, 0.3781]], "relaxed_in": "r²SCAN", "starting_structure": "a calculated one from the Alexandria database"}, "values": {"conductivity_W_per_m_K": 25, "conductivity_by_axis_W_per_m_K": {"a": 25, "b": 25, "c": 24}, "isotopically_pure_conductivity_W_per_m_K": 26, "conductivity_in_100_nm_grains_W_per_m_K": 9.1, "lattice_thermal_diffusivity_mm2_per_s": 15, "isochoric_heat_capacity_MJ_per_m3_K": 1.71, "heat_carriers": {"median_free_path_nm": 260, "median_speed_km_per_s": 2.7, "median_lifetime_ps": 85, "percent_of_heat_capacity_that_carries_half_the_heat": 0.98}, "frequency_below_which_heat_is_carried_cm-1": {"50%": 52, "90%": 108}, "percent_of_heat_by_frequency_cm-1": {"0 to 20": 5, "20 to 40": 28, "40 to 60": 26, "60 to 80": 20, "80 to 100": 8, "100 to 120": 6, "120 to 140": 2, "140 to 160": 1, "over 160": 4}, "percent_of_heat_by_branch": {"1": 31, "2": 23, "3": 24, "4": 2, "5": 3, "6": 4, "7 to 24": 12}, "modes_that_carry_the_most_heat": [{"branch": 3, "at": "q = (1/11, 0, 0)", "equivalent_wavevectors": 4, "frequency_cm-1": 26, "speed_km_per_s": 4.8, "lifetime_ps": 330, "percent_of_heat": 4.2}, {"branch": 3, "at": "q = (1/11, 0, 1/5)", "equivalent_wavevectors": 8, "frequency_cm-1": 43, "speed_km_per_s": 5.1, "lifetime_ps": 150, "percent_of_heat": 4.0}, {"branch": 1, "at": "q = (1/11, 0, 1/5)", "equivalent_wavevectors": 8, "frequency_cm-1": 20, "speed_km_per_s": 2.5, "lifetime_ps": 580, "percent_of_heat": 3.5}, {"branch": 3, "at": "q = (0, 0, 1/5)", "equivalent_wavevectors": 2, "frequency_cm-1": 29, "speed_km_per_s": 4.8, "lifetime_ps": 370, "percent_of_heat": 2.7}, {"branch": 1, "at": "q = (2/11, 1/11, 1/5)", "equivalent_wavevectors": 16, "frequency_cm-1": 36, "speed_km_per_s": 2.7, "lifetime_ps": 170, "percent_of_heat": 1.9}, {"branch": 1, "at": "q = (1/11, 1/11, 0)", "equivalent_wavevectors": 4, "frequency_cm-1": 19, "speed_km_per_s": 2.5, "lifetime_ps": 620, "percent_of_heat": 1.8}, {"branch": 2, "at": "q = (1/11, 0, 1/5)", "equivalent_wavevectors": 8, "frequency_cm-1": 28, "speed_km_per_s": 3.4, "lifetime_ps": 150, "percent_of_heat": 1.8}, {"branch": 1, "at": "q = (1/11, 0, 0)", "equivalent_wavevectors": 4, "frequency_cm-1": 18, "speed_km_per_s": 3.3, "lifetime_ps": 290, "percent_of_heat": 1.7}], "heat_capacity_weighted_anharmonic_linewidth_percent_of_frequency": 0.45, "cubic_forces_at_classical_thermal_displacements_percent_of_harmonic": 16, "four_phonon_percent_of_heat_carrying_phonons_scattering": 9, "tunnelling_percent_of_conductivity": 0}, "ground_state": {"method": "r²SCAN", "program": "dft", "energy_above_hull_meV_per_atom": 1, "magnetic_order": "none"}, "notes_on_the_results": {"notes": ["The conductivity would be 11% higher without four-phonon scattering, and 2% lower in the relaxation-time approximation.", "Our own correction for the longest sound waves, which phono3py's mesh samples poorly, gives 12% of the conductivity.", "A separate calculation of its harmonic spectrum, by frozen waves, found no imaginary mode at its own wavevectors."]}, "run_times": {"this_property": ["Drawing of randomly displaced supercells: 1 s on 4 vCPUs (Intel Xeon).", "r²SCAN single point, 54 runs: from 11 s (40 atoms, 9 k-points) to 34 s (40 atoms, 12 k-points) on 16 vCPUs, summing to 13 min.", "r²SCAN single point, 90 runs: from 18 s (24 atoms, 12 k-points) to 47 s (32 atoms, 12 k-points) on 4 vCPUs (AMD EPYC), summing to 45 min.", "r²SCAN DFPT permittivity and Born charges with their ground state (8 atoms, 147 k-points, 8×8×8 k-mesh for the density and further k-points of its own for the field's response): 34 s on 16 vCPUs (AMD EPYC).", "phono3py and FourPhonon, phonon Boltzmann transport with three-phonon scattering and randomly sampled four-phonon processes, after a fit of force constants to given forces (8 atoms, 1,210 three-phonon q-points): 2.6 min on 16 vCPUs (AMD EPYC).", "Together these used 7.3 vCPU-hours."]}}